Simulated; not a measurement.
{"formula": "Mn2CoIn", "space_group": "Imm2", "property": "surface energy and work function", "of": {"face": "(0 0 1)", "terminations": ["In, with Mn at 0.15 Å beneath it as cut", "Mn, with Co at 0.14 Å beneath it as cut"]}, "method": {"name": "r²SCAN on a slab", "program": "dft", "known_error": "In our r²SCAN tests on four faces of Fe and Ni, work functions were 0.25 to 1.0 eV too low, and Fe's mean surface energy matched measurement; other magnets' are untested."}, "notes": ["The slab was started in the crystal's magnetic order, and no other was tried at the face.", "The surface stress is rough: in our test on one face of a metal, it went from 0.8 to 1.9 N/m with the mesh and the thickness.", "The moments are sizes, for each element's outermost atoms, however deep those lie. Each is within a sphere whose radius is about 0.4 of its atom's shortest bond, so a change in that bond at the face changes the value by that alone.", "The cut breaks 14.0 Co–In (2.69 Å), 14.0 Mn–In (2.95 Å) and 14.0 Mn–Mn (2.70 Å) bonds per nm², for the two new faces together.", "The slab's two sides differ, so its energy and stress are their means, and any pair of numbers is in the order of the terminations.", "The slab is bare and stoichiometric. A learned potential (PET-OMat) chose its cut and starting positions, from which r²SCAN relaxed it, with its middle held. A reconstruction may have been missed, and no other thickness was tried.", "The remaining notes are on the crystal's structure and ground state.", "r²SCAN puts the magnetic metals Cr, Fe and Co too low in energy beside many of their compounds, so one that has been made can seem unstable, most of all where that element is among its competing phases.", "r²SCAN can give a metal moments that are too large, or that the real one lacks, and can choose the wrong order.", "r²SCAN's large moments on Mn made several metals' volumes over 5% too large in our tests."], "caution": "The crystal's structure or ground state is in some doubt; see the notes after the results.", "structure": {"cell": {"a": 3.29, "b": 4.349, "c": 8.462}, "sites": [["Mn", "2a", 0, 0, 0], ["Mn", "2b", 0, 0.5, 0.2471], ["Co", "2a", 0, 0, 0.5163], ["In", "2b", 0, 0.5, 0.7646]], "relaxed_in": "r²SCAN", "starting_structure": "a calculated one from the Materials Project", "slab": {"atoms": 16, "thickness_A": 16.9, "surface_cell": {"a": 3.29, "b": 4.35, "gamma": 90.0}}}, "values": {"mean_surface_energy_J_per_m2": 1.51, "work_function_eV": [4.39, 4.08], "mean_tensile_surface_stress_averaged_over_directions_N_per_m": 1.3, "outer_atoms_move_out_from_slab_middle_A": [{"In": 0.1}, {"Mn": 0.06}], "moment_within_spheres_of_topmost_atoms_μB": [{"Mn": 3.78, "Co": 1.74}, {"Mn": 4.17, "Co": 1.95}], "their_moment_within_spheres_in_the_crystal_μB": [{"Mn": 3.64, "Co": 1.78}, {"Mn": 3.81, "Co": 1.78}]}, "ground_state": {"method": "r²SCAN", "program": "dft", "energy_above_hull_meV_per_atom": 124, "magnetic_order": "antiferromagnetic", "kind_of_order_is_decided_in_this_method": false}, "notes_on_the_results": {"notes": ["The remaining notes are on the crystal's structure and ground state.", "The crystal's relaxation began in space group F-43m with 4 atoms in the primitive cell, and didn't keep that symmetry.", "The magnetic order is undecided, since the order that was lowest in rougher runs has no final run on this structure.", "The pattern of the opposed spins is in doubt, since the order that was lowest in rougher runs seems to lack a change of structure by which the ground state gained.", "Against the structure on which the magnetic orders were first compared, the lowest one's relaxation strains the crystal by up to 35.1% and shifts atoms by up to 0.07 Å."]}, "run_times": {"this_property": ["The learned potential PET-OMat, first guess at the structure, which DFT may not use (8 atoms): 10 s on 4 vCPUs (Intel Xeon).", "The learned potential PET-OMat, screening and relaxations of candidate slabs, 3 runs (at most 96 atoms): from 44 s (1 face) to 1.8 min (13 faces) on 16 vCPUs, summing to 3.4 min.", "r²SCAN relaxation in a fixed cell (24 atoms, 55 k-points, spin-polarised, cell with vacuum, 6 steps): 7.2 min on 16 vCPUs (Intel Xeon).", "r²SCAN single point (24 atoms, 119 k-points, spin-polarised, cell with vacuum): 3.0 min on 16 vCPUs (Intel Xeon).", "r²SCAN single point, 2 runs (8 atoms, spin-polarised): 60 s (1,785 k-points) and 75 s (1,768 k-points) on 4 vCPUs (Intel Xeon 6975P-C).", "r²SCAN relaxation in a fixed cell, 3 runs (spin-polarised, cell with vacuum): from 37 s (16 atoms, 99 k-points, 4 steps) to 1.7 min (24 atoms, 44 k-points, 5 steps) on 16 vCPUs (AMD EPYC), summing to 4.0 min.", "r²SCAN single point, 4 runs (spin-polarised): from 46 s (8 atoms, 1,734 k-points) to 2.1 min (24 atoms, 102 k-points, cell with vacuum) on 16 vCPUs (AMD EPYC), summing to 4.9 min.", "Together these used 6.2 vCPU-hours.", "These runs were for 4 cuts of its faces together."]}}